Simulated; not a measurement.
{"material": "Pnma GeSe(100) on Immm LiC(112)", "family": "junctions of semiconductors and insulators", "design": {"substrate": "LiC", "film": "GeSe", "fit": 1}, "method": "One abrupt interface between two stoichiometric slabs in vacuum, at 0 K, with the film strained to the substrate. Indices are on the axes of each space group's standard setting. Each crystal was relaxed beforehand in r²SCAN+rVV10 in VASP. The learned potential PET-MAD ranked its faces and endings, and with D3 chose the arrangement, and but for magnetic metals and some other magnets set the film's thinning and inner displacements and each slab's far face, which DFT holds as they are. r²SCAN+rVV10 in our DFT code (PAW, 480 eV, dipole correction) relaxed up to 6 Å on each side of the interface, and the same atoms of each slab alone, for up to three pairs of endings. The values are those of the pair with the highest work of separation less the cost of its two cuts, which is the potential's less what the bare slabs gain in DFT. Band edges are those of the unstrained bulk crystals in HSE06, plus any spin–orbit shift from r²SCAN in VASP, lined up by the atoms' potentials in each slab's middle, and followed to the interface along any field there.", "check_against_measurements": {"summary": "The valence offsets were compared with published measurements on 103 pairs, whatever face was measured, and the conduction offsets on 40, many of them derived from measured gaps. They were 0.91 and 0.93 eV off (root mean square). Half of the valence offsets were within 0.38 eV, but 19 missed by over 1 eV, and the worst by 3.9 eV. Sorted afterwards, those with a face that is said to be made neutral by a partly filled plane, or with a warning of a field, did no better than predicting no change, and those with a gap of over 6 eV were about 1.2 eV off. The work and the dipole are unchecked. About a fifth of the library was added after this comparison: most of its magnets, ordered alloys and semimetals, every crystal of over 24 atoms, and those with Pr, Nd or a noble gas.", "properties": {"valence offset": {"bar": "missed, with a mean error in a change of 0.92 eV, against a bar of 0.35 and 1.76 for predicting no change", "least_change_taken_as_resolved": "0.95 eV"}, "conduction offset": {"bar": "missed, with a mean error in a change of 0.70 eV, against a bar of 0.35 and 1.42 for predicting no change", "least_change_taken_as_resolved": "0.95 eV"}}}, "known_limit": "Our DFT code often warns that a k-mesh, which is shifted off Γ, lacks the crystal's symmetry. For 107 bulk crystals with that warning, the HSE06 gaps were within 0.1 eV of VASP's. Its effect on the slabs is untested.", "warnings": ["Nothing tests how far the two crystals would react in time, or whether this interface could be grown. Other faces, endings or oxygen contents can give very different values."], "caution": "Some of these results are doubtful; see the notes after them.", "substrate": {"formula": "LiC", "space_group": "Immm", "lattice_lengths_A": [3.582, 4.812, 5.329], "face": "(112)", "cells_in_the_ending": 1, "outer_planes_before_relaxing": "Li₂C, C at 0.5 Å, Li₂C at 2.1 Å, C at 2.5 Å", "on_the_relaxed_bare_face": "each element's outermost atom lies at a depth of 0.0 Å for C and 0.1 Å for Li", "hse06_gap_eV": 4.64, "r2scan_rvv10_gap_without_spin_orbit_coupling_eV": 3.68, "spin_orbit_coupling_included": false, "bare_ionisation_energy_eV": 6.95, "bare_electron_affinity_eV": 2.3}, "film": {"formula": "GeSe", "space_group": "Pnma", "lattice_lengths_A": [10.904, 3.785, 4.571], "face": "(100)", "cells_in_the_ending": 1, "outer_planes_before_relaxing": "GeSe, GeSe at 2.6 Å", "on_the_relaxed_bare_face": "each element's outermost atom lies at a depth of 0.0 Å for Ge and 0.2 Å for Se", "note": "The lattice lengths are the unstrained crystal's, and the bare levels the strained film's.", "hse06_gap_eV": 1.33, "r2scan_rvv10_gap_without_spin_orbit_coupling_eV": 1.04, "spin_orbit_coupling_included": true, "bare_ionisation_energy_eV": 5.0, "bare_electron_affinity_eV": 3.67}, "fit": "4 cells of GeSe(100) on 3 of LiC(112), with [011] along [1-10], in 70.5 Å² and 200 atoms; the film is strained by +2.4% and −0.5% in the plane and −0.5% along its normal", "values": {"valence_offset_eV": 1.99, "conduction_offset_eV": -1.32, "work_of_separation_J_per_m2": 0.3, "shortest_distance_across_A": 2.77, "interface_dipole_eV": 0.04, "alignment": "straddling (type I), with the lower conduction edge in GeSe and the higher valence edge in GeSe"}, "standard_errors": {}, "definitions": {"valence_offset_eV": "The film's valence edge less the substrate's.", "conduction_offset_eV": "The film's conduction edge less the substrate's.", "work_of_separation_J_per_m2": "The energy to part the interface into two relaxed slabs, with the film still strained.", "shortest_distance_across_A": "The shortest distance between an atom of the substrate and one of the film.", "interface_dipole_eV": "How far joining raises the film's levels against the substrate's, from where a common vacuum level puts them."}, "search": ["the learned potential PET-MAD, with D3's dispersion, relaxed 32 placings, and has a work of separation of 0.35 J/m² for this one", "LiC ends, before relaxing and in one cell of its face, in Li₂C, C at 0.5 Å, Li₂C at 2.1 Å, C at 2.5 Å", "GeSe ends, before relaxing and in one cell of its face, in GeSe, GeSe at 2.6 Å"], "other_endings": [], "bonding": "shortest distance across 2.77 Å (Ge–C, the film's atom first); contacts within 1.17 times their covalent radii and 0.7 Å of both atoms' shortest: Ge–Li 1.4 per nm² at 2.89 Å", "structure": {"cell_A": [[1.287, 5.859, 0.0], [-12.036, 0.0, 0.0], [0.0, 0.0, 60.48]], "symbols": "C Li Li C C Li Li C C Li Li C C Li Li C C Li Li C C Li Li C C Li Li C C Li Li C C Li Li C C Li Li C C Li Li C C Li Li C C Li Li C C Li Li C C Li Li C C Li Li C C Li Li C C Li Li C C Li Li C C Li Li C C Li Li C C Li Li C C Li Li C C Li Li C C Li Li C C Li Li C C Li Li C C Li Li C C Li Li C C Li Li C Ge Se Se Ge Ge Se Se Ge Ge Se Se Ge Ge Se Se Ge Ge Se Se Ge Ge Se Se Ge Ge Se Se Ge Ge Se Se Ge Ge Se Se Ge Ge Se Se Ge Ge Se Se Ge Ge Se Se Ge Ge Se Se Ge Ge Se Se Ge Ge Se Se Ge Ge Se Se Ge Ge Se Se Ge Ge Se Se Ge Ge Se Se Ge Ge Se Se Ge", "substrate_atoms": 120, "positions_from_the_learned_potential_A": [[-4.04, 3.18, 7.7], [-5.93, 2.28, 7.84], [-5.32, 4.93, 7.96], [-3.25, 4.07, 8.06], [-6.42, 0.65, 9.45], [-3.06, 5.47, 9.72], [-3.79, 2.55, 9.82], [-5.72, 1.49, 10.06], [-3.56, 3.98, 11.5], [-5.48, 2.92, 11.71], [-6.18, 0.02, 11.78], [-6.81, 4.84, 11.98], [-5.96, 1.44, 13.44], [-7.88, 0.39, 13.65], [-3.3, 3.34, 13.74], [-5.21, 2.3, 13.95], [-3.08, 4.75, 15.39], [-4.99, 3.71, 15.61], [-5.71, 0.8, 15.69], [-6.34, 5.62, 15.9], [-5.49, 2.21, 17.35], [-7.4, 1.17, 17.56], [-6.84, 4.12, 17.64], [-4.74, 3.08, 17.86], [-6.61, 5.53, 19.3], [-4.52, 4.49, 19.51], [-5.24, 1.58, 19.6], [-7.15, 0.54, 19.81], [-5.02, 2.99, 21.27], [-6.94, 1.95, 21.47], [-6.34, 4.91, 21.54], [-4.26, 3.86, 21.76], [-7.38, 0.51, 23.2], [-4.05, 5.29, 23.41], [-4.75, 2.36, 23.51], [-6.69, 1.33, 23.84], [-4.54, 3.83, 25.12], [-6.47, 2.92, 25.27], [-5.92, 5.59, 25.48], [-3.75, 4.65, 25.63], [-0.03, 3.18, 7.7], [-1.92, 2.28, 7.84], [-1.31, 4.93, 7.96], [0.77, 4.07, 8.06], [-2.4, 0.65, 9.45], [0.95, 5.47, 9.72], [0.22, 2.55, 9.82], [-1.71, 1.49, 10.06], [0.45, 3.98, 11.5], [-1.46, 2.92, 11.71], [-2.17, 0.02, 11.78], [-2.8, 4.84, 11.98], [-1.95, 1.44, 13.44], [-3.86, 0.39, 13.65], [0.72, 3.34, 13.74], [-1.2, 2.3, 13.95], [0.94, 4.75, 15.39], [-0.98, 3.71, 15.61], [-1.7, 0.8, 15.69], [-2.32, 5.62, 15.9], [-1.48, 2.21, 17.35], [-3.39, 1.17, 17.56], [-2.82, 4.12, 17.64], [-0.73, 3.08, 17.86], [-2.6, 5.53, 19.3], [-0.5, 4.49, 19.51], [-1.23, 1.58, 19.6], [-3.14, 0.54, 19.81], [-1.01, 2.99, 21.28], [-2.92, 1.94, 21.47], [-2.35, 4.89, 21.54], [-0.25, 3.86, 21.75], [-3.41, 0.46, 23.2], [-0.0, 5.33, 23.34], [-0.76, 2.36, 23.58], [-2.71, 1.28, 23.83], [-0.69, 3.6, 25.33], [-2.59, 2.74, 25.45], [-1.81, 5.49, 25.37], [0.22, 4.46, 25.28], [-8.05, 3.18, 7.7], [-9.94, 2.28, 7.84], [-9.33, 4.93, 7.96], [-7.26, 4.07, 8.06], [-10.43, 0.65, 9.45], [-7.07, 5.47, 9.72], [-7.8, 2.55, 9.82], [-9.73, 1.49, 10.06], [-7.57, 3.98, 11.5], [-9.49, 2.92, 11.71], [-10.19, 0.02, 11.78], [-10.82, 4.84, 11.98], [-9.97, 1.44, 13.44], [-11.89, 0.39, 13.65], [-7.31, 3.34, 13.74], [-9.22, 2.3, 13.95], [-7.09, 4.75, 15.39], [-9.0, 3.71, 15.61], [-9.72, 0.8, 15.69], [-10.35, 5.62, 15.9], [-9.5, 2.21, 17.35], [-11.41, 1.17, 17.56], [-10.85, 4.12, 17.64], [-8.75, 3.08, 17.86], [-10.63, 5.53, 19.3], [-8.53, 4.49, 19.51], [-9.25, 1.58, 19.6], [-11.16, 0.54, 19.81], [-9.02, 3.0, 21.27], [-10.95, 1.96, 21.46], [-10.35, 4.9, 21.53], [-8.26, 3.87, 21.76], [-11.4, 0.51, 23.15], [-8.01, 5.31, 23.39], [-8.79, 2.35, 23.53], [-10.71, 1.3, 23.82], [-8.61, 3.74, 25.16], [-10.48, 2.77, 25.42], [-9.99, 5.44, 25.21], [-7.77, 4.61, 25.46], [-3.43, 2.35, 52.78], [-5.95, 2.74, 52.55], [-2.95, 2.73, 50.32], [-2.8, 5.27, 50.09], [-4.37, 1.59, 47.32], [-4.23, 4.12, 47.03], [-1.22, 4.12, 44.83], [-3.73, 4.51, 44.54], [-3.44, 2.36, 41.89], [-5.95, 2.75, 41.6], [-2.94, 2.75, 39.4], [-2.8, 5.29, 39.12], [-4.37, 1.59, 36.46], [-4.23, 4.12, 36.18], [-1.22, 4.12, 33.98], [-3.73, 4.51, 33.69], [-3.45, 2.27, 30.83], [-5.98, 2.71, 30.61], [-2.93, 2.68, 28.3], [-2.92, 5.2, 27.95], [-9.45, 2.35, 52.78], [0.07, 2.74, 52.55], [-8.97, 2.73, 50.32], [-8.82, 5.27, 50.09], [-10.39, 1.59, 47.32], [-10.25, 4.12, 47.03], [-7.24, 4.12, 44.83], [-9.75, 4.51, 44.54], [-9.46, 2.36, 41.89], [0.07, 2.75, 41.6], [-8.95, 2.75, 39.4], [-8.81, 5.29, 39.12], [-10.39, 1.59, 36.46], [-10.25, 4.12, 36.18], [-7.24, 4.12, 33.98], [-9.75, 4.51, 33.69], [-9.51, 2.33, 30.95], [0.01, 2.73, 30.74], [-9.02, 2.72, 28.45], [-8.82, 5.27, 28.27], [0.22, 5.28, 52.78], [-2.3, 5.67, 52.55], [0.7, 5.66, 50.32], [-0.43, 2.34, 50.09], [-0.72, 4.52, 47.32], [-1.87, 1.2, 47.03], [-10.89, 1.19, 44.83], [-1.37, 1.58, 44.54], [0.21, 5.29, 41.89], [-2.29, 5.68, 41.6], [0.72, 5.68, 39.4], [-0.43, 2.36, 39.12], [-0.72, 4.52, 36.46], [-1.87, 1.2, 36.18], [-10.89, 1.19, 33.98], [-1.37, 1.58, 33.69], [0.13, 5.29, 30.95], [-2.35, 5.64, 30.65], [0.67, 5.65, 28.47], [-0.39, 2.35, 28.25], [-5.8, 5.28, 52.78], [-8.32, 5.67, 52.55], [-5.31, 5.66, 50.32], [-6.45, 2.34, 50.09], [-6.74, 4.52, 47.32], [-7.89, 1.2, 47.03], [-4.88, 1.19, 44.83], [-7.38, 1.58, 44.54], [-5.81, 5.29, 41.89], [-8.31, 5.68, 41.6], [-5.3, 5.68, 39.4], [-6.45, 2.36, 39.12], [-6.74, 4.52, 36.46], [-7.89, 1.2, 36.18], [-4.88, 1.19, 33.98], [-7.38, 1.58, 33.69], [-5.82, 5.25, 30.91], [-8.34, 5.64, 30.76], [-5.38, 5.66, 28.38], [-6.52, 2.34, 28.2]], "relaxed_positions_A": [[-4.04, 3.18, 7.7], [-5.93, 2.28, 7.84], [-5.32, 4.93, 7.96], [-3.25, 4.07, 8.06], [-6.42, 0.65, 9.45], [-3.06, 5.47, 9.72], [-3.79, 2.55, 9.82], [-5.72, 1.49, 10.06], [-3.56, 3.98, 11.5], [-5.48, 2.92, 11.71], [-6.18, 0.02, 11.78], [-6.81, 4.84, 11.98], [-5.96, 1.44, 13.44], [-7.88, 0.39, 13.65], [-3.3, 3.34, 13.74], [-5.21, 2.3, 13.95], [-3.08, 4.75, 15.39], [-4.99, 3.71, 15.61], [-5.71, 0.8, 15.69], [-6.34, 5.62, 15.9], [-5.49, 2.21, 17.35], [-7.4, 1.17, 17.56], [-6.84, 4.12, 17.64], [-4.74, 3.08, 17.86], [-6.61, 5.53, 19.3], [-4.52, 4.49, 19.51], [-5.24, 1.58, 19.6], [-7.15, 0.54, 19.81], [-5.02, 2.98, 21.26], [-6.93, 1.95, 21.48], [-6.35, 4.91, 21.55], [-4.26, 3.85, 21.75], [-7.4, 0.49, 23.19], [-4.05, 5.28, 23.42], [-4.77, 2.35, 23.52], [-6.71, 1.31, 23.82], [-4.58, 3.76, 25.13], [-6.48, 2.87, 25.29], [-5.92, 5.58, 25.51], [-3.75, 4.61, 25.53], [-0.03, 3.18, 7.7], [-1.92, 2.28, 7.84], [-1.31, 4.93, 7.96], [0.77, 4.07, 8.06], [-2.4, 0.65, 9.45], [0.95, 5.47, 9.72], [0.22, 2.55, 9.82], [-1.71, 1.49, 10.06], [0.45, 3.98, 11.5], [-1.46, 2.92, 11.71], [-2.17, 0.02, 11.78], [-2.8, 4.84, 11.98], [-1.95, 1.44, 13.44], [-3.86, 0.39, 13.65], [0.72, 3.34, 13.74], [-1.2, 2.3, 13.95], [0.94, 4.75, 15.39], [-0.98, 3.71, 15.61], [-1.7, 0.8, 15.69], [-2.32, 5.62, 15.9], [-1.48, 2.21, 17.35], [-3.39, 1.17, 17.56], [-2.82, 4.12, 17.64], [-0.73, 3.08, 17.86], [-2.6, 5.53, 19.3], [-0.5, 4.49, 19.51], [-1.23, 1.58, 19.6], [-3.14, 0.54, 19.81], [-1.01, 2.99, 21.28], [-2.92, 1.94, 21.48], [-2.36, 4.9, 21.55], [-0.25, 3.86, 21.75], [-3.4, 0.46, 23.18], [-0.02, 5.32, 23.35], [-0.77, 2.36, 23.58], [-2.72, 1.28, 23.82], [-0.67, 3.6, 25.34], [-2.57, 2.73, 25.45], [-1.85, 5.49, 25.38], [0.22, 4.48, 25.31], [-8.05, 3.18, 7.7], [-9.94, 2.28, 7.84], [-9.33, 4.93, 7.96], [-7.26, 4.07, 8.06], [-10.43, 0.65, 9.45], [-7.07, 5.47, 9.72], [-7.8, 2.55, 9.82], [-9.73, 1.49, 10.06], [-7.57, 3.98, 11.5], [-9.49, 2.92, 11.71], [-10.19, 0.02, 11.78], [-10.82, 4.84, 11.98], [-9.97, 1.44, 13.44], [-11.89, 0.39, 13.65], [-7.31, 3.34, 13.74], [-9.22, 2.3, 13.95], [-7.09, 4.75, 15.39], [-9.0, 3.71, 15.61], [-9.72, 0.8, 15.69], [-10.35, 5.62, 15.9], [-9.5, 2.21, 17.35], [-11.41, 1.17, 17.56], [-10.85, 4.12, 17.64], [-8.75, 3.08, 17.86], [-10.63, 5.53, 19.3], [-8.53, 4.49, 19.51], [-9.25, 1.58, 19.6], [-11.16, 0.54, 19.81], [-9.03, 2.99, 21.27], [-10.95, 1.96, 21.47], [-10.36, 4.9, 21.54], [-8.27, 3.86, 21.75], [-11.42, 0.49, 23.15], [-8.03, 5.29, 23.4], [-8.8, 2.35, 23.53], [-10.72, 1.29, 23.81], [-8.61, 3.73, 25.16], [-10.48, 2.76, 25.42], [-10.0, 5.47, 25.26], [-7.77, 4.61, 25.47], [-3.46, 2.35, 52.75], [-5.98, 2.74, 52.52], [-2.98, 2.73, 50.29], [-2.83, 5.27, 50.05], [-4.4, 1.58, 47.28], [-4.26, 4.12, 47.0], [-1.25, 4.12, 44.8], [-3.76, 4.51, 44.51], [-3.47, 2.35, 41.85], [-5.97, 2.74, 41.57], [-2.96, 2.74, 39.37], [-2.82, 5.28, 39.08], [-4.4, 1.58, 36.43], [-4.26, 4.12, 36.14], [-1.25, 4.12, 33.94], [-3.76, 4.51, 33.66], [-3.44, 2.28, 30.85], [-5.96, 2.72, 30.62], [-2.91, 2.7, 28.34], [-2.85, 5.23, 28.08], [-9.48, 2.35, 52.75], [0.04, 2.74, 52.52], [-8.99, 2.73, 50.29], [-8.84, 5.27, 50.05], [-10.42, 1.58, 47.28], [-10.28, 4.12, 47.0], [-7.27, 4.12, 44.8], [-9.78, 4.51, 44.51], [-9.49, 2.35, 41.85], [0.04, 2.74, 41.57], [-8.98, 2.74, 39.37], [-8.84, 5.28, 39.08], [-10.42, 1.58, 36.43], [-10.28, 4.12, 36.14], [-7.27, 4.12, 33.94], [-9.78, 4.51, 33.66], [-9.49, 2.33, 30.97], [0.03, 2.72, 30.76], [-9.0, 2.73, 28.47], [-8.82, 5.28, 28.29], [0.2, 5.28, 52.75], [-2.33, 5.67, 52.52], [0.68, 5.66, 50.29], [-0.46, 2.34, 50.05], [-0.75, 4.51, 47.28], [-1.9, 1.19, 47.0], [-10.92, 1.19, 44.8], [-1.39, 1.58, 44.51], [0.18, 5.28, 41.85], [-2.32, 5.67, 41.57], [0.69, 5.67, 39.37], [-0.46, 2.35, 39.08], [-0.75, 4.51, 36.43], [-1.9, 1.19, 36.14], [-10.92, 1.19, 33.94], [-1.39, 1.58, 33.66], [0.14, 5.26, 30.98], [-2.36, 5.62, 30.64], [0.68, 5.63, 28.5], [-0.37, 2.32, 28.28], [-5.82, 5.28, 52.75], [-8.34, 5.67, 52.52], [-5.34, 5.66, 50.29], [-6.48, 2.34, 50.05], [-6.77, 4.51, 47.28], [-7.91, 1.19, 47.0], [-4.9, 1.19, 44.8], [-7.41, 1.58, 44.51], [-5.83, 5.28, 41.85], [-8.34, 5.67, 41.57], [-5.33, 5.67, 39.37], [-6.48, 2.35, 39.08], [-6.77, 4.51, 36.43], [-7.91, 1.19, 36.14], [-4.9, 1.19, 33.94], [-7.41, 1.58, 33.66], [-5.81, 5.26, 30.91], [-8.33, 5.64, 30.76], [-5.36, 5.67, 28.39], [-6.51, 2.34, 28.21]], "largest_force_eV_per_A": 0.079}, "notes_on_the_results": {"warnings": ["The calculated cell of GeSe differs in shape from its measured one by over 5%, so the fit and the strains may not be the real crystal's."]}, "run_times": ["structure search with the learned potential PET-MAD and D3 (200 atoms): 487 s on 16 vCPUs (AMD EPYC).", "r²SCAN+rVV10 potentials and edges of a bulk crystal in our DFT code, 2 runs (4 to 8 atoms): 5 to 7 s each on 16 vCPUs (AMD EPYC).", "HSE06 band edges of a bulk crystal in our DFT code, 2 runs (4 to 8 atoms): 4 to 10 s each on 16 vCPUs (AMD EPYC).", "r²SCAN+rVV10 relaxation of a slab in our DFT code, 3 runs (80 to 200 atoms): 79 to 509 s each on 16 vCPUs (AMD EPYC).", "r²SCAN+rVV10 single point of a slab in our DFT code, 3 runs (80 to 200 atoms): 35 to 338 s each on 16 vCPUs (AMD EPYC, Intel Xeon)."]}